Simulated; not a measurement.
{"formula": "Tl2Au2P2Se6", "space_group": "C2/m", "property": "Mössbauer parameters", "of": {"nucleus": "197Au"}, "method": {"name": "r²SCAN+rVV10", "program": "our DFT code", "known_error": "Those of linear gold(I) were 11 to 38% too small, and those of square-planar gold(III) up to 1.9 mm/s off, most of all where the measured one is near zero."}, "notes": ["Spin–orbit coupling is left out, which can move the gradients at and beside Tl and Au. In our tests it moved some heavy elements' by next to nothing, and Bi's in Bi₂Se₃ by over half.", "The remaining notes are on the crystal's structure and ground state.", "Without spin–orbit coupling, a narrow gap in r²SCAN+rVV10 of a compound of Sb, Te, Hg or Tl can be too wide as well as too narrow."], "structure": {"cell": {"a": 12.248, "b": 7.163, "c": 8.363, "beta": 121.6}, "sites": [["Tl", "4i", 0.2186, 0, 0.7731], ["Au", "4g", 0, 0.2673, 0], ["P", "4i", 0.4664, 0, 0.3463], ["Se", "4i", 0.2598, 0, 0.1826], ["Se", "8j", 0.0604, 0.2435, 0.3262]], "relaxed_in": "r²SCAN+rVV10", "starting_structure": "a measured one from the Crystallography Open Database"}, "values": {"sites": {"Au": {"isomer_shift_mm_per_s": null, "quadrupole_splitting_mm_per_s": -4.76, "Vzz_1e21_V_per_m2": -44.7, "asymmetry": 0.19, "Vzz_axis": "towards a neighbouring Se"}}}, "ground_state": {"method": "r²SCAN+rVV10", "program": "our DFT code", "energy_above_hull_meV_per_atom": 0, "magnetic_order": "none"}, "repeats": [{"of": "a Mössbauer calculation", "report": ["Where the record gives no value, any figure that this repeat has for it isn't a value either.", "Mössbauer parameters of ¹⁹⁷Au, by VASP in r²SCAN+rVV10, for the crystal at rest and without moments. Every atom is held where it was in our DFT code's calculation of the quadrupole splitting.", "Au: quadrupole splitting −5.93 mm/s, from Vzz = −55.7 towards a neighbouring Se and η = 0.13.", "The isomer shift isn't repeated, since VASP gives no density at a nucleus.", "Vzz is in 10²¹ V/m², and the splitting is for Q = +547 mb.", "Spin–orbit coupling is left out, which can move the gradients at and beside Tl and Au.", "The number of sites follows from the structure, which the repeat holds, so it isn't checked.", "In our repeats of about 150 crystals, VASP's gradients of over 10²¹ V/m² at Os to Hg differed in size from those of our DFT code by a median 19%, and were the larger four times in five."]}], "notes_on_the_results": {"notes": ["The parameters are for atoms at rest. Velocities are for the γ ray of 77.3 keV. The splitting has the sign of eQVzz, for the ground level's tabulated quadrupole moment Q of +547 mb (Stone, IAEA, INDC(NDS)-0833, 2021).", "At Au the isomer shift comes out as +2.11 mm/s.", "By Löwdin's projections in our DFT code, Au's d orbitals hold 9.69 electrons, and dxy + dx²−y² − (dxz + dyz)/2 − dz² is +0.20, with z along the axis of Vzz. These counts move charge from anions to cations, so they compare only between sites with like neighbours, and to about 0.03 electron. A positive imbalance makes Vzz more positive, but uneven p orbitals, which aren't counted, often outweigh it.", "The isomer shift is against a source in Pt, from the density at the nucleus by a straight line that is fitted to the measured shifts of 12 sites. It misses those by nearly a fifth of their range, so the shift isn't given as a value."]}, "run_times": {"this_property": ["Our DFT code, r²SCAN+rVV10 single point with electric field gradients (12 atoms, 120 k-points): 37 s on 4 vCPUs (Intel Xeon).", "Our DFT code, r²SCAN+rVV10 single point (12 atoms, 120 k-points): 18 s on 16 vCPUs (AMD EPYC).", "Together these used 7.3 vCPU-minutes."]}}